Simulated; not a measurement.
{"formula": "Y2Nb2C3", "space_group": "C2/m", "property": "electric field gradients and quadrupole couplings", "method": {"name": "r²SCAN", "program": "dft", "known_error": "In our tests on 74 crystals, 83 quadrupole couplings of various elements lay typically 10% from the measured ones, and within 25% four times in five, though small ones can be far off."}, "notes": ["The gradients are for atoms at rest. Vzz is the tensor's principal value of largest size. A coupling is the size of eQVzz/h, for the isotope's tabulated quadrupole moment Q (Stone, IAEA, INDC(NDS)-0833, 2021). A site's number counts its element's sites in the structure's order."], "caution": "Some of these results are doubtful; see the notes after them.", "values": {"sites": {"Y": {"Vzz_1e21_V_per_m2": 2.91, "asymmetry": 0.73}, "Nb": {"Vzz_1e21_V_per_m2": -15.4, "asymmetry": 0.69, "Vzz_axis": "towards a neighbouring C", "isotope": "93Nb", "quadrupole_coupling_size_MHz": 119, "highest_NQR_line_MHz": 19.1}, "C1": {"Vzz_1e21_V_per_m2": -2.05, "asymmetry": 0.04}, "C2": {"Vzz_1e21_V_per_m2": 0.4, "asymmetry": 0.51}}}, "structure": {"cell": {"a": 11.722, "b": 3.407, "c": 5.794, "beta": 108.24}, "sites": [["Y", "4i", 0.389, 0, 0.1639], ["Nb", "4i", 0.1486, 0, 0.335], ["C", "2a", 0, 0, 0], ["C", "4i", 0.2549, 0, 0.7302]], "relaxed_in": "r²SCAN", "starting_structure": "a calculated one, made by putting other elements into a structure from the Materials Project or the Crystallography Open Database and relaxing it with the learned potential PET-OMat"}, "ground_state": {"method": "r²SCAN", "program": "dft", "energy_above_hull_meV_per_atom": 5, "magnetic_order": "none"}, "notes_on_the_results": {"notes": ["By Löwdin's projections, Nb's d orbitals hold 3.95 electrons, and dxy + dx²−y² − (dxz + dyz)/2 − dz² is +0.04, with z along the axis of Vzz. These counts move charge from anions to cations, so they compare only between sites with like neighbours, and to about 0.03 electron. A positive imbalance makes Vzz more positive, but uneven p orbitals, which aren't counted, often outweigh it.", "At Y, C1 and C2, a coarser mesh of k-points may change the gradient by up to a quarter, or by 0.04 × 10²¹ V/m² where it is small."]}, "run_times": {"this_property": ["r²SCAN single point with electric field gradients, 2 runs (7 atoms): 10 s (1,760 k-points) and 23 s (3,888 k-points) on 16 vCPUs (AMD EPYC).", "r²SCAN single point (7 atoms, 972 k-points): 11 s on 16 vCPUs (AMD EPYC).", "Together these used 12 vCPU-minutes."]}}